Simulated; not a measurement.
{"title": "Diffusion of Si through ScAl, by Sc vacancies", "series": ["Guests in ScAl, on the Sc site", "Si in intermetallic compounds, on a host atom's site"], "method": "Plane-wave PAW DFT in our DFT code, in a neutral periodic cell of the ideal crystal, of fixed size, at 0 K, with no zero-point energy or spin–orbit coupling. The learned potential PET-OMat-S 1.0 proposed starting structures, and gives none of the values. r²SCAN relaxed them with quicker settings: a 2×2×2 k-mesh, a smearing of 0.2 eV, coarser grids, larger cores for a host's late metals, and plane waves that fade out around 390 eV. r²SCAN's energies are single points at those structures, on a 5×5×5 mesh (interpolated from a coarser one) with that cutoff at 390 eV and a search for lower electronic and magnetic states, and are extrapolated from a smearing of 0.1 eV to none. PBEsol, RPBE and optB86b-vdW gave single points on the coarse mesh, with spin only where r²SCAN has moments and with those structures stretched to each one's own lattice, and take r²SCAN's correction for the mesh.", "search": "The potential found 10 forms and tried 52 paths between them. r²SCAN then made 10 relaxations, screened the saddles that could matter by single points, and made 8 climbing-image elastic bands, from bent starts. No saddle's vibrations were calculated. The search allows one vacancy, within 6.1 Å of the guest, and at most one host atom on a wrong site, so it leaves out clusters of vacancies. This is diffusion through the perfect lattice, while in a real film grain boundaries are often much faster.", "definitions": "The migration barrier is the highest saddle of the lowest path found on which the guest can travel without end, over the defect's lowest form. The pair has to travel as a whole, so the vacancy must also get round the guest, or leave it and come back. A binding energy is positive where the two attract. The activation energies are the highest saddle over the lone guest on its site, with and without the cost of making the vacancy, and hold at low temperature while few guests are paired. But where a vacancy costs less than the binding energy, most guests on these sites are paired in equilibrium, so the one with equilibrium vacancies counts from the pair, and equals the migration barrier. Clusters aren't allowed for. A guest that prefers another sort of site has to pay that difference too. A removed host atom goes to a reservoir at either of two limits. Each is where the host meets that pure element (hexagonal close-packed Sc; face-centred cubic Al) or, if that comes first, where the other element's vacancies cost nothing. Each method has its own limits, which are named as in r²SCAN. These are outer bounds, which ignore antisites, the host's other compounds and any that the guest would form. A relaxation volume is by how much the defect would swell a free crystal, and directions are on the conventional cell's three axes.", "known_errors": "Against measurements, the main method's activation energies with equilibrium vacancies, taken at a pure element's chemical potential or midway between the two and not at these records' narrower limits, were 51% off on average (2.25 eV, and at worst 101% too high, for Mo in MoSi₂) for 10 cases in TiC, ZrC, NbC, NiAl, MoSi₂, TiSi₂, CoSi₂ and TiN, and 9 were too high. That misses our mark for the values. The other functionals erred alike. The cell's size and the search's limits explain a part. The rest, which wasn't tested, is probably that real samples are off stoichiometry, and diffuse by clusters of defects or along boundaries. So diffusion in a real film may be many decades faster. The barrier wasn't checked apart from the other terms. In tests, a final mesh 1.6 times as dense moved 9 barriers by 0.01 eV on average (0.4% of their size, and 0.03 eV at most), and 21 vacancies' formation energies by 0.03 eV on average (1.4% of their size, and 0.13 eV at most). Cells of twice the size moved 14 barriers by 0.09 eV on average (3.0% of their size, and 0.39 eV at most), and 12 vacancies' formation energies by 0.07 eV on average (2.3% of their size, and 0.29 eV at most). VASP in our DFT code's place moved 7 barriers by 0.01 eV on average (0.3% of their size, and 0.02 eV at most), and 4 vacancies' formation energies by 0.01 eV on average (0.3% of their size, and 0.02 eV at most). The search can miss a lower path or form. Of 53 routes that a test searched again, twice as hard and with other potentials, 4 ended with a saddle or a resting form over 0.1 eV lower, and 2 with one that much higher, by up to 23% of the barrier. Binding energies are less sure in proportion. The denser mesh moved 7 of them by 0.03 eV on average (9% of their size, and 0.06 eV at most), and the larger cells moved 10 by 0.04 eV (10%, and 0.14 eV at most).", "doubts": ["Some of these results are doubtful; see the notes after them."], "host": {"name": "ScAl", "structure": "CsCl type", "space_group": "Pm-3m (221)", "r²SCAN lattice constants, Å": [3.371, 3.371, 3.371], "r²SCAN bulk modulus, GPa": 81, "supercell": "108 sites, at least 14.3 Å from their images", "formation energy, eV per atom": {"PBEsol": -0.47, "RPBE": -0.43, "optB86b-vdW": -0.48}, "r²SCAN mean Bader charges, e": {"Sc": 1.28, "Al": -1.28}, "r²SCAN chemical potentials, in eV from the pure elements'": {"Sc-rich": {"Sc": 0.0, "Al": -0.98}, "Al-rich": {"Sc": -0.98, "Al": 0.0}}}, "values": {"migration barrier, eV": {"r²SCAN": 1.39, "PBEsol": 1.32, "RPBE": 1.15, "optB86b-vdW": 1.27}, "vacancy's formation energy, eV": {"against pure Sc": {"r²SCAN": 1.25, "PBEsol": 1.28, "RPBE": 1.04, "optB86b-vdW": 1.15}, "Sc-rich": {"r²SCAN": 1.25, "PBEsol": 1.28, "RPBE": 1.04, "optB86b-vdW": 1.15}, "Al-rich": {"r²SCAN": 0.26, "PBEsol": 0.35, "RPBE": 0.17, "optB86b-vdW": 0.2}}, "activation energy with equilibrium vacancies, eV": {"Sc-rich": {"PBEsol": 2.08, "RPBE": 1.85, "optB86b-vdW": 1.94}, "Al-rich": {"r²SCAN": 1.39, "PBEsol": 1.32, "RPBE": 1.15, "optB86b-vdW": 1.27}}, "r²SCAN binding energy of a pair 4.77 Å apart, partly with the quicker settings, eV": -0.27, "the path's highest hop that moves the guest": {"in which": "an atom of Al moves 2.6 Å and the guest moves 2.37 Å", "its top over the lowest pair, eV": {"r²SCAN": 1.39, "PBEsol": 1.43, "RPBE": 1.15, "optB86b-vdW": 1.42}}, "directions": "That barrier is for travel in all three dimensions."}, "rates": {"about": "Each is log₁₀ of a rate in s⁻¹, as ν exp(−E/kT) with that functional's energy. ν is 4.4 THz, the frequency in a sine-shaped well of the limiting hop's r²SCAN height, length and mass. That leaves out the entropy and the number of equivalent hops, which can add two or more decades, and an error of 0.1 eV is 0.75 decades at 400 °C.", "one pair's passages over the highest saddle": {"100 °C": {"r²SCAN": -6.1, "PBEsol": -5.2, "RPBE": -2.9, "optB86b-vdW": -4.5}, "400 °C": {"r²SCAN": 2.3, "PBEsol": 2.7, "RPBE": 4.0, "optB86b-vdW": 3.1}, "800 °C": {"r²SCAN": 6.1, "PBEsol": 6.4, "RPBE": 7.2, "optB86b-vdW": 6.7}}}, "the lowest form, in r²SCAN": {"form": "The guest is on a site of Al, 0.47 Å from its centre. Empty or shared site: Sc (2.5 Å from the guest). An atom of Al (2.9 Å from the guest) stands on a site of Sc.", "guest's nearest atoms' distances, Å": {"Sc": [2.81, 2.81, 2.85, 2.85, 2.97, 3.21], "Al": [2.84, 2.84, 2.88, 2.95]}, "guest's Bader charge, e": -1.88, "guest's Bader volume, Å³": 28.4, "guest's moment, μB": 0.0, "relaxation volume, Å³": -20.7, "atoms around the guest (x y z from it, Å)": "Sc -1.38 2.02 -1.38; Sc 2.02 -1.38 -1.39; Al -0.03 -2.84 0.01; Al -2.84 -0.03 0.01; Sc 1.70 -1.36 1.84; Sc -1.36 1.70 1.84; Al -1.43 -1.43 2.05; Al 0.06 0.06 -2.95; Sc 1.86 1.86 -1.37; Sc 1.85 1.85 1.86"}, "the highest saddle, in r²SCAN": {"on a hop in which": "an atom of Al moves 2.6 Å and the guest moves 2.37 Å", "guest's nearest atoms' distances, Å": {"Al": [2.57, 2.61, 2.69, 2.7, 2.74, 2.74, 2.86, 2.94], "Sc": [2.87, 2.87]}, "guest's Bader charge, e": -2.02, "guest's Bader volume, Å³": 26.6, "guest's moment, μB": 0.0, "relaxation volume, Å³": -12.3, "atoms around the guest (x y z from it, Å)": "Al -1.20 1.20 -1.94; Al -0.06 0.06 2.61; Al -1.11 -2.04 1.37; Al 2.04 1.11 1.37; Al -1.05 -1.90 -1.67; Al 1.90 1.05 -1.67; Al 1.78 -1.78 1.35; Sc 0.30 2.85 -0.13; Sc -2.85 -0.30 -0.13; Al 1.77 -1.77 -1.54"}, "path": {"about": "Energies here are r²SCAN's with the quicker settings, over form A, which is the lowest with the final ones. These hops can be repeated without end, and each round advances the guest by 1.95 Å along [1 1 1] on average.", "forms": {"A": {"energy, eV": 0.0, "form": "The guest is on a site of Al, 0.47 Å from its centre. Empty or shared site: Sc (2.5 Å from the guest). An atom of Al (2.9 Å from the guest) stands on a site of Sc."}, "B": {"energy, eV": 0.3, "form": "The guest is on a site of Al, 0.51 Å from its centre. Empty or shared site: Sc (2.5 Å from the guest). An atom of Al (3.4 Å from the guest) stands on a site of Sc."}, "C": {"energy, eV": 0.42, "form": "The guest is on a site of Sc, 0.17 Å from its centre. Empty site: Sc (3.2 Å from the guest)."}}, "hops": [{"from": "A", "to": "B", "in which": "an atom of Sc moves 3.44 Å", "top, eV": 1.16}, {"from": "B", "to": "A", "in which": "an atom of Sc moves 3.44 Å", "top, eV": 1.16}, {"from": "A", "to": "C", "in which": "an atom of Al moves 2.6 Å and the guest moves 2.37 Å", "top, eV": 1.36}, {"from": "C", "to": "C", "in which": "the guest moves 3.02 Å", "top, eV": 1.3}, {"from": "C", "to": "A", "in which": "an atom of Al moves 2.6 Å and the guest moves 2.37 Å", "top, eV": 1.36}]}, "notes_on_the_results": {"doubts": ["With the highest saddle the whole cell distorts (its far half by 0.10 Å), so that energy may depend much on the cell's size.", "In r²SCAN the guest and a vacancy on the Sc sites still repel by 0.27 eV when 4.77 Å apart. If that comes from the cell's size, that site's solution, binding and activation energies are off by up to as much.", "The host's atoms are arranged otherwise in the lowest pair than round the lone vacancy. The other methods take r²SCAN's choice for each, which may itself make their binding energies differ."]}, "run_times": ["r²SCAN relaxation of the perfect supercell, in our DFT code (108 atoms): 83 s on 16 vCPUs (AMD EPYC).", "r²SCAN single points at the full cutoff, on the fine mesh with a search for lower electronic states, and on the coarse mesh, in our DFT code, 8 runs (107 to 108 atoms): 26 to 39 s each on one H100.", "single points in PBEsol, RPBE, optB86b-vdW, in our DFT code, 4 runs (107 to 108 atoms): 11 to 32 s each on one H100.", "relaxations of a reference crystal or molecule in each functional, in our DFT code, 8 runs (1 to 8 atoms): 5 to 22 s each on 8 vCPUs (AMD EPYC, Intel Xeon).", "a search for forms and paths with the learned potential PET-OMat-S 1.0, which only proposes structures (107 atoms): 650 s on 8 vCPUs (AMD EPYC).", "a stretch of the search for the lowest path, which is many r²SCAN relaxations and elastic bands, in our DFT code (107 atoms): 184 s on one H100.", "a search for single sites' forms with the learned potential PET-OMat-S 1.0, which only proposes structures, 2 runs (107 to 108 atoms): 74 to 115 s each on 4 vCPUs (Intel Xeon).", "r²SCAN relaxations of one site, in our DFT code, 2 runs (107 to 108 atoms): 159 to 442 s each on 8 vCPUs (AMD EPYC, Intel Xeon 6975P-C)."]}